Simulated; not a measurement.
{"formula": "Mg2Sn3O8", "space_group": "P6_3mc", "property": "lattice thermal conductivity", "of": {"temperature_K": 300}, "method": {"name": "the phonons' Boltzmann equation with three-phonon, four-phonon and isotope scattering, and wave-like tunnelling between branches, on forces from r²SCAN", "program": "The DFT code, phono3py 4.13 and FourPhonon 1.3, with our own scripts for the force constants", "known_error": "In our test of r²SCAN near 300 K on 44 crystals that are bonded in three dimensions, it lay typically 13% above single crystals' measured values and 50% above polycrystals', and one in ten was off by a factor of 2."}, "notes": ["The crystal is taken as perfectly ordered, and any mixing of its elements on one kind of site, as in a solid solution, would usually lower the conductivity, and greatly if their masses differ widely.", "The conductivity is a mean over directions, for the perfect lattice as it is at 0 K, whether or not that survives to this temperature.", "The force constants were fitted to the forces in 54 randomly displaced supercells, with Born charges found by perturbation theory with r²SCAN.", "The strongest bonds set the cubic forces' share, which says little of a loosely held atom.", "The carriers' medians are weighted by the heat that each mode carries, and that of the free path needn't be the product of the other two. These medians follow whichever modes still carry the heat, so more scattering can raise them.", "Branches are counted from the lowest at each wavevector.", "The phonons' mesh has 245 wavevectors, and a listed mode's share of the heat is that of all its equivalent wavevectors together. The modes nearest Γ also stand for the longer waves that the mesh misses, so their shares, and those of the lowest frequencies, depend on the mesh.", "Tunnelling between branches is in the conductivity, and is left out of the shares of the heat and of the medians.", "The grains' walls are taken to scatter every phonon. The values by axis within one grain have the bulk crystal's tunnelling.", "Wavevectors q are in the reciprocal axes of the conventional cell.", "The values leave out spin–orbit coupling.", "The remaining notes are on the crystal's structure and ground state.", "The gap in r²SCAN is typically 20 to 30% too narrow, by our tests."], "caution": "The crystal's structure or ground state is in some doubt; see the notes after the results.", "structure": {"cell": {"a": 6.245, "c": 9.33}, "sites": [["Mg", "2b", "1/3", "2/3", 0], ["Mg", "2b", "1/3", "2/3", 0.3733], ["Sn", "6c", 0.1644, 0.8356, 0.6597], ["O", "2a", 0, 0, 0.0455], ["O", "2b", "1/3", "2/3", 0.7798], ["O", "6c", 0.1692, 0.8308, 0.2618], ["O", "6c", 0.4817, 0.5183, 0.5326]], "relaxed_in": "r²SCAN", "starting_structure": "a calculated one from the Materials Project"}, "values": {"conductivity_W_per_m_K": 12, "conductivity_by_axis_W_per_m_K": {"a": 14, "b": 14, "c": 7.2}, "isotopically_pure_conductivity_W_per_m_K": 12, "conductivity_in_100_nm_grains_W_per_m_K": 6.2, "conductivity_by_axis_within_one_100_nm_grain_W_per_m_K": {"a": 7.6, "b": 7.6, "c": 3.4}, "frequency_below_which_heat_is_carried_in_100_nm_grains_cm-1": {"50%": 85, "90%": 172}, "percent_of_heat_by_the_lowest_three_branches_in_100_nm_grains": 49, "lattice_thermal_diffusivity_mm2_per_s": 4.7, "isochoric_heat_capacity_MJ_per_m3_K": 2.55, "heat_carriers": {"median_free_path_nm": 110, "median_speed_km_per_s": 3.4, "median_lifetime_ps": 27, "percent_of_heat_capacity_that_carries_half_the_heat": 0.64}, "frequency_below_which_heat_is_carried_cm-1": {"50%": 65, "90%": 156}, "percent_of_heat_by_frequency_cm-1": {"0 to 40": 19, "40 to 60": 13, "60 to 80": 35, "80 to 100": 8, "100 to 120": 4, "120 to 140": 10, "140 to 160": 2, "160 to 180": 4, "over 180": 5}, "percent_of_heat_by_branch": {"1": 19, "2": 22, "3": 28, "4": 3, "5": 5, "6": 1, "7 to 78": 22}, "modes_that_carry_the_most_heat": [{"branch": 3, "at": "q = (1/7, 0, 0)", "equivalent_wavevectors": 6, "frequency_cm-1": 64, "speed_km_per_s": 7.0, "lifetime_ps": 43, "percent_of_heat": 11.3}, {"branch": 3, "at": "q = (1/7, 0, 1/5)", "equivalent_wavevectors": 12, "frequency_cm-1": 70, "speed_km_per_s": 6.4, "lifetime_ps": 27, "percent_of_heat": 9.6}, {"branch": 2, "at": "q = (1/7, 0, 0)", "equivalent_wavevectors": 6, "frequency_cm-1": 35, "speed_km_per_s": 3.8, "lifetime_ps": 63, "percent_of_heat": 4.8}, {"branch": 1, "at": "q = (1/7, 0, 1/5)", "equivalent_wavevectors": 12, "frequency_cm-1": 36, "speed_km_per_s": 3.0, "lifetime_ps": 60, "percent_of_heat": 4.8}, {"branch": 2, "at": "q = (1/7, 0, 1/5)", "equivalent_wavevectors": 12, "frequency_cm-1": 40, "speed_km_per_s": 3.6, "lifetime_ps": 41, "percent_of_heat": 4.5}, {"branch": 1, "at": "q = (1/7, 0, 0)", "equivalent_wavevectors": 6, "frequency_cm-1": 25, "speed_km_per_s": 2.9, "lifetime_ps": 81, "percent_of_heat": 3.6}, {"branch": 3, "at": "q = (0, 0, 1/5)", "equivalent_wavevectors": 2, "frequency_cm-1": 36, "speed_km_per_s": 4.9, "lifetime_ps": 96, "percent_of_heat": 3.4}, {"branch": 2, "at": "q = (1/7, 1/7, 1/5)", "equivalent_wavevectors": 12, "frequency_cm-1": 65, "speed_km_per_s": 3.9, "lifetime_ps": 28, "percent_of_heat": 2.9}], "heat_capacity_weighted_anharmonic_linewidth_percent_of_frequency": 1.3, "cubic_forces_at_classical_thermal_displacements_percent_of_harmonic": 15, "four_phonon_percent_of_heat_carrying_phonons_scattering": 3, "tunnelling_percent_of_conductivity": 3}, "ground_state": {"method": "r²SCAN", "program": "dft", "energy_above_hull_meV_per_atom": 67, "magnetic_order": "none"}, "notes_on_the_results": {"notes": ["The conductivity would be 3% higher without four-phonon scattering, and unchanged in the relaxation-time approximation.", "Our own correction for the longest sound waves, which phono3py's mesh samples poorly, gives 18% of the conductivity.", "Tunnelling isn't calculated again for the mean values without four-phonon scattering, with one isotope of each element and in grains, but is held at 0.38 W/(m K).", "By the fitted force constants, the lowest optical mode at Γ is 76 cm⁻¹, moving the atoms mostly perpendicular to c, with 77% of its kinetic energy on Sn and 19% on O; and the lowest mode of the waves that double the cell, at A, is 49 cm⁻¹, moving the atoms mostly perpendicular to c, with 71% of its kinetic energy on Sn and 22% on O.", "A separate calculation of its harmonic spectrum, by frozen waves, found no imaginary mode at its own wavevectors.", "The remaining notes are on the crystal's structure and ground state.", "Learned potentials relaxed some other structures of this formula and put them higher, and DFT didn't calculate them, so one may still be lower."]}, "run_times": {"this_property": ["Drawing of randomly displaced supercells: 2 s on 4 vCPUs (Intel Xeon).", "r²SCAN single point, 58 runs: from 9 s (78 atoms, 4 k-points) to 36 s (130 atoms, 6 k-points) on 16 vCPUs, summing to 19 min.", "r²SCAN DFPT permittivity and Born charges with their ground state (26 atoms, 75 k-points, further k-points of its own for the field's response): 24 s on 16 vCPUs (AMD EPYC).", "phono3py and FourPhonon, phonon Boltzmann transport with three-phonon scattering and randomly sampled four-phonon processes, after a fit of force constants to given forces (26 atoms, 245 three-phonon q-points): 4.5 min on 16 vCPUs (Intel Xeon).", "Together these used 6.3 vCPU-hours."]}}